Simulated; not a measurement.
{"formula": "ZrW2O8", "space_group": "P2_13", "property": "relaxed structure and ground state", "method": {"name": "PBE", "program": "VASP 6.6.1", "in_general": "The crystal is relaxed with density functional theory in VASP, a plane-wave PAW code, using PBE, a GGA functional, with spin. DFT starts from a learned potential's guess (PET-MAD or PET-OMat) where that lies near the starting structure, and from the starting structure too where the guess goes far. A few collinear magnetic orders are tried wherever a moment survives, and the relaxation keeps the starting symmetry unless such an order lowers it. All this is at 0 K, for perfectly ordered crystals, without zero-point energy, spin–orbit coupling, a Hubbard U or long-range dispersion forces. VASP gives the energies, forces and stresses, and our own optimiser moves the atoms and the cell, with the stress corrected for the finite cutoff."}, "values": {"volume_Å3_per_atom": 18.21, "density_g_per_cm3": 4.87, "formation_energy_eV_per_atom": -2.507, "band_gap_eV": 3.64, "least_direct_gap_eV": 3.71, "magnetic_order": "none"}, "structure": {"cell": {"a": 9.287}, "sites": [["Zr", "4a", 0.2511, 0.2511, 0.2511], ["W", "4a", 0.5919, 0.5919, 0.5919], ["W", "4a", 0.8515, 0.8515, 0.8515], ["O", "4a", 0.4846, 0.4846, 0.4846], ["O", "4a", 0.7428, 0.7428, 0.7428], ["O", "12b", 0.0377, 0.8074, 0.8181], ["O", "12b", 0.0443, 0.3032, 0.1877]], "relaxed_in": "PBE", "starting_structure": "a measured one from the Crystallography Open Database", "before_relaxation": {"space_group": "P2_13", "cell": {"a": 9.155}, "sites": [["Zr", "4a", 0.2515, 0.2515, 0.2515], ["W", "4a", 0.5913, 0.5913, 0.5913], ["W", "4a", 0.8509, 0.8509, 0.8509], ["O", "4a", 0.4833, 0.4833, 0.4833], ["O", "4a", 0.7414, 0.7414, 0.7414], ["O", "12b", 0.0381, 0.8058, 0.82], ["O", "12b", 0.0427, 0.3026, 0.1883]]}}, "measured": ["Measured at an unlisted temperature: a = 9.155 Å (Acta Crystallographica C 51, 2210, 1995; COD 1000396). The relaxed volume is 4.4% larger. In the measured cell, the relaxed fractional coordinates put every atom within 0.03 Å of its measured place."], "notes_on_the_results": {"notes": ["Relaxed ZrW₂O₈: space group P2_13, 44 atoms in the primitive cell, 18.21 Å³ per atom, 4.87 g/cm³", "Neighbours: Zr has 6 O (3 at 2.07 and 3 at 2.13 Å) [ZrO₆ octahedron]. W1 has 5 O (1 at 1.73, 3 at 1.83 and 1 at 2.43 Å). W2 has 4 O (1 at 1.75 and 3 at 1.80 Å) [WO₄ tetrahedron]. O1 has 1 W at 1.73 Å. O2 has 2 W at 1.75 and 2.43 Å (180° apart). O3 and O4 have 1 W at 1.80 to 1.83 Å and 1 Zr at 2.07 to 2.13 Å (W–O–Zr 155 to 173°). The shortest Zr–W distance is 3.80 Å.", "Formation energy: −2.507 eV per atom, from hcp Zr (space group P6_3/mmc), bcc W (space group Im-3m) and O₂ molecules.", "Magnetism: no moments survive from a start with parallel spins.", "Band gap (PBE): 3.64 eV, indirect, from R to a point near k = (0.43, 0, 0). The least direct gap is 3.71 eV, at a point near k = (0.43, 0, 0). Here k is in the reciprocal axes of the conventional cell."]}, "run_times": {"this_calculation": ["The learned potential PET-MAD, first guess at the structure, which DFT may not use (44 atoms): 13 s on 4 vCPUs (Intel Xeon).", "VASP, PBE single point, 2 runs (44 atoms): 3.5 min (32 k-points) and 3.7 min (2×2×2 k-mesh, spin-polarised, light settings) on 32 vCPUs (AMD EPYC).", "The learned potential PET-OMat, finite-difference Hessian to precondition DFT's relaxation (44 atoms): 11 s on 4 vCPUs (Intel Xeon).", "VASP, PBE relaxation (44 atoms, 2×2×2 k-mesh, 5 steps): 13 min on 32 vCPUs (AMD EPYC).", "VASP, PBE single point with band energies (44 atoms, 3×3×3 k-mesh, bands at 88 k-points): 18 min on 32 vCPUs (Intel Xeon).", "Together these used 20 vCPU-hours."]}}